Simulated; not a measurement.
{"material": "amorphous SiO₂/largely crystalline HfO₂ with an oxide layer of 75% Sn and 25% Ge", "family": "dipole layers between amorphous silica and largely crystalline hafnia", "design": {"dopant": "Sn", "codopant": "Ge", "share": 25}, "added_cations_1e14_per_cm2": {"Ge": 1.81, "Sn": 5.44}, "method": "Learned potentials made this structure. NEP89 quenched the two films, and PET-MAD relaxed them, and then, with every mass set to 25 u, melted the middle of the stack at 5000 K, held it at 3200 K for 4.5 ps, cooled it to 1400 K in 9 ps and then to 100 K, and relaxed it. r²SCAN at 500 eV (PAW, Γ point, dipole correction) then relaxed it for up to 12 steps, towards 0.12 eV/Å. Atoms tagged 0 stayed where the potentials put them, and those tagged 2 moved as one body. The undoped stacks' and crystalline oxides' values were calculated beforehand in the DFT code, with the same PAW files. A threshold shift is the vacuum step of a blank, which is the same stack with a layer of HfO₂, less this stack's.", "check_against_measurements": "This method missed its check: for six elements, differences between mean shifts were 0.32 V off, where 0.25 was allowed and predicting no change gives 0.44. That supports a large change's direction, and not its size. The other quantities are unchecked. No measured shift was compared for Ge. No measured shift was compared for Sn.", "limits": "There is no silicon channel, gate metal or fixed charge, and the layer was put at the interface by hand. The potentials have no explicit long-range electrostatics. PET-MAD's energies favour large dipoles more than r²SCAN's do, so it probably exaggerates differences between layers. The slab's free faces can set its gap. The melt's height is fixed by an assumed volume for each oxide, which the added thickness mostly repeats.", "note": "This is one small glass. Its step scatters from glass to glass by 0.6 to 1.2 V, depending on the layer, so only the mean of many is a prediction. A state's shares are as the DFT code divides it among the atoms, and another division would give other shares.", "zero_of_the_shifts": "The blank only adds HfO₂ to HfO₂, which should shift nothing, yet its vacuum step lies 0.26 ± 0.05 V from that of the stack with no layer, for an unknown cause. So the zero of these shifts is unsure by about that much, and those from the blank were mostly more negative than the measured ones.", "threshold_shift_of_all_cells_V": {"mean": 0.03, "standard_error": 0.074, "cells": 123, "mean_from_the_stack_with_no_layer": 0.295}, "r2SCAN": {"vacuum_step_hafnia_less_silica_eV": -1.576, "slab_gap_eV": 2.946, "highest_filled_state_shares": {"O": 0.95, "Si": 0.01, "Hf": 0.03, "Ge": 0.0, "Sn": 0.01}, "lowest_empty_state_shares": {"O": 0.59, "Si": 0.02, "Hf": 0.04, "Ge": 0.0, "Sn": 0.34}, "threshold_shift_V": 0.281, "largest_force_left_eV_per_angstrom": 0.526, "dopants": {"Ge": {"effective_coordination_number": 4.73, "oxygen_bond_angstrom": 1.845, "share_of_its_oxygens_on_Si": 0.0, "share_of_its_oxygens_on_Hf": 0.9}, "Sn": {"effective_coordination_number": 4.77, "oxygen_bond_angstrom": 2.025, "share_of_its_oxygens_on_Si": 0.43, "share_of_its_oxygens_on_Hf": 0.48}}, "Si_O_Si_bridges": 41, "oxygens_on_one_Si": 14, "O_O_bonds": 0}, "structure_from_the_learned_potentials": {"cell_angstrom": [10.5, 10.5, 29.0], "elements": "O O Si O O O O Si O O O Si O O O Si O Si Si O O O O O O O Si O Si Si O O O Si O O Si O Si O Si O O O O Si O O Si O Si O O O O Si O O Si O O Si Si O O Si Si O Si Si O O O O Hf O O O O O O O O O Hf Hf O Hf Hf O O Hf O Hf O O O Hf O Hf Hf O O O O O O Hf Hf O O O Hf Hf O O Hf O Hf O O Hf O O O Hf O O O O Hf Hf O Hf O O O Hf O O O O Hf Hf O O O O O Ge Sn Sn O O O O Sn O O O O Ge Sn O Sn O O Sn", "tags": "100010011000011001001011001001101010111110011001111100111000010011110011221211122212221211122112112121212221221112121211222212211112221121112121111111111111111111111111", "positions_angstrom": [[6.339, 9.106, 9.793], [10.329, 9.98, 5.361], [3.38, 1.358, 6.064], [6.757, 5.049, 8.258], [0.661, 9.61, 9.945], [6.169, 8.656, 5.561], [4.841, 9.188, 7.743], [3.584, 8.977, 11.665], [2.832, 5.085, 11.257], [3.032, 5.545, 5.136], [8.821, 7.913, 5.437], [7.364, 7.682, 6.104], [7.902, 3.769, 6.289], [8.16, 7.561, 10.48], [3.142, 2.088, 10.298], [0.332, 0.782, 6.179], [10.494, 8.426, 7.469], [4.16, 2.085, 9.077], [10.331, 9.633, 8.558], [9.469, 2.91, 8.285], [9.258, 4.563, 10.479], [4.723, 3.605, 8.885], [5.337, 5.645, 10.455], [5.266, 0.906, 9.341], [10.488, 4.592, 6.581], [1.016, 7.548, 5.17], [10.188, 3.62, 9.55], [3.54, 8.05, 5.798], [9.413, 3.357, 6.724], [4.23, 5.816, 11.67], [8.161, 4.167, 18.393], [0.295, 0.471, 7.783], [0.439, 2.576, 10.494], [10.304, 8.426, 5.839], [3.963, 7.411, 11.919], [1.853, 0.997, 5.744], [0.584, 9.683, 11.566], [4.818, 5.142, 13.008], [2.664, 2.094, 14.584], [8.111, 1.47, 11.946], [9.232, 0.983, 13.04], [9.912, 2.078, 5.857], [6.963, 6.157, 5.801], [6.702, 3.34, 10.526], [0.854, 4.658, 9.046], [3.625, 4.202, 5.902], [1.872, 6.428, 7.301], [2.032, 9.235, 12.094], [7.684, 8.477, 9.201], [3.743, 9.32, 10.09], [5.937, 4.434, 9.557], [0.109, 0.591, 12.286], [3.558, 1.579, 7.671], [3.666, 2.724, 5.212], [7.98, 4.095, 12.662], [5.015, 9.806, 9.226], [4.202, 2.452, 15.015], [4.324, 0.111, 5.597], [2.386, 6.914, 5.818], [5.187, 4.408, 6.27], [7.48, 7.823, 7.704], [8.645, 7.724, 12.039], [4.714, 9.126, 6.142], [2.556, 3.998, 7.126], [9.223, 2.286, 14.073], [9.327, 4.785, 12.082], [7.149, 2.824, 12.009], [2.746, 0.494, 14.788], [6.7, 4.818, 6.647], [1.29, 4.928, 7.537], [9.286, 6.319, 12.486], [8.77, 9.661, 8.983], [6.378, 5.699, 23.8], [1.127, 8.453, 22.039], [1.094, 0.58, 19.714], [1.119, 5.725, 21.848], [1.921, 6.648, 14.642], [8.928, 10.456, 14.287], [9.823, 9.818, 20.181], [4.631, 8.455, 22.027], [4.63, 0.48, 21.842], [6.378, 0.449, 23.795], [9.743, 1.764, 19.67], [2.875, 5.7, 23.794], [9.88, 9.573, 22.337], [8.126, 1.736, 23.432], [1.123, 9.465, 18.388], [8.126, 6.985, 23.429], [10.095, 3.219, 18.341], [5.227, 7.03, 19.208], [7.615, 1.571, 17.773], [4.627, 1.738, 23.426], [4.626, 3.203, 22.037], [4.596, 0.609, 19.688], [9.968, 4.495, 20.159], [9.877, 8.138, 23.864], [4.517, 10.02, 12.493], [8.015, 0.616, 19.634], [6.375, 8.14, 23.851], [6.319, 8.455, 18.305], [4.627, 6.99, 23.421], [9.899, 8.728, 12.072], [6.375, 2.89, 23.861], [6.358, 1.888, 19.895], [1.123, 3.201, 22.036], [9.874, 5.696, 23.8], [8.133, 8.45, 22.039], [9.688, 8.403, 18.608], [9.872, 4.32, 22.329], [9.874, 2.888, 23.857], [7.904, 7.182, 18.632], [0.288, 6.789, 17.914], [8.273, 5.649, 19.781], [2.874, 4.321, 22.329], [6.61, 8.169, 16.384], [2.881, 8.139, 23.85], [2.925, 3.134, 18.611], [9.881, 0.447, 23.808], [1.097, 5.948, 19.681], [4.626, 4.422, 18.354], [2.875, 2.889, 23.856], [2.88, 9.572, 22.326], [8.133, 0.474, 21.851], [4.628, 5.725, 21.844], [4.384, 9.499, 18.246], [1.126, 1.736, 23.428], [2.882, 0.448, 23.793], [2.559, 7.271, 19.621], [9.549, 8.361, 16.169], [1.287, 1.897, 18.186], [6.324, 3.163, 18.271], [6.377, 4.321, 22.331], [8.124, 3.196, 22.037], [1.124, 6.987, 23.428], [8.098, 9.647, 18.233], [6.316, 9.791, 20.096], [8.125, 5.724, 21.848], [4.653, 0.028, 14.362], [4.524, 1.909, 18.076], [9.6, 2.74, 16.442], [1.123, 0.478, 21.848], [4.696, 5.453, 15.695], [6.384, 9.572, 22.326], [5.373, 3.96, 14.53], [0.185, 4.149, 12.771], [6.025, 2.555, 13.119], [2.856, 9.867, 20.157], [4.498, 8.706, 14.85], [6.606, 0.24, 15.23], [4.682, 5.519, 19.833], [10.485, 3.705, 14.79], [2.043, 3.301, 11.373], [1.68, 3.01, 15.484], [2.915, 1.874, 20.126], [9.889, 5.402, 15.494], [2.605, 7.775, 16.969], [7.857, 8.906, 15.052], [9.906, 7.06, 20.151], [1.276, 4.409, 18.287], [6.334, 4.709, 20.181], [3.023, 4.698, 20.19], [2.78, 8.652, 18.557], [0.497, 6.972, 15.951], [2.43, 2.47, 13.056], [3.686, 7.067, 15.446], [6.661, 3.284, 16.031], [7.593, 8.162, 13.209], [7.933, 1.725, 15.765]]}, "structure_after_r2SCAN": {"cell_angstrom": [10.5, 10.5, 29.0], "elements": "O O Si O O O O Si O O O Si O O O Si O Si Si O O O O O O O Si O Si Si O O O Si O O Si O Si O Si O O O O Si O O Si O Si O O O O Si O O Si O O Si Si O O Si Si O Si Si O O O O Hf O O O O O O O O O Hf Hf O Hf Hf O O Hf O Hf O O O Hf O Hf Hf O O O O O O Hf Hf O O O Hf Hf O O Hf O Hf O O Hf O O O Hf O O O O Hf Hf O Hf O O O Hf O O O O Hf Hf O O O O O Ge Sn Sn O O O O Sn O O O O Ge Sn O Sn O O Sn", "tags": "100010011000011001001011001001101010111110011001111100111000010011110011221211122212221211122112112121212221221112121211222212211112221121112121111111111111111111111111", "positions_angstrom": [[6.37, 9.168, 9.769], [10.329, 9.98, 5.361], [3.38, 1.358, 6.064], [6.757, 5.049, 8.258], [0.735, 9.403, 9.867], [6.169, 8.656, 5.561], [4.841, 9.188, 7.743], [3.751, 8.9, 11.587], [2.849, 5.256, 11.099], [3.032, 5.545, 5.136], [8.821, 7.913, 5.437], [7.364, 7.682, 6.104], [7.902, 3.769, 6.289], [8.25, 7.632, 10.399], [3.042, 2.265, 10.341], [0.332, 0.782, 6.179], [10.494, 8.426, 7.469], [4.076, 2.114, 9.112], [10.331, 9.633, 8.558], [9.469, 2.91, 8.285], [9.068, 4.557, 10.434], [4.723, 3.605, 8.885], [5.399, 5.704, 10.302], [5.094, 0.881, 9.467], [10.488, 4.592, 6.581], [1.016, 7.548, 5.17], [10.102, 3.651, 9.562], [3.54, 8.05, 5.798], [9.413, 3.357, 6.724], [4.314, 5.822, 11.517], [8.264, 4.085, 17.956], [0.295, 0.471, 7.783], [0.356, 2.642, 10.553], [10.304, 8.426, 5.839], [4.232, 7.39, 12.016], [1.853, 0.997, 5.744], [0.761, 9.405, 11.481], [4.969, 4.925, 12.672], [3.123, 2.491, 14.554], [8.285, 1.372, 11.799], [9.529, 1.003, 12.816], [9.912, 2.078, 5.857], [6.963, 6.157, 5.801], [6.701, 3.262, 10.467], [0.801, 4.668, 9.055], [3.625, 4.202, 5.902], [1.872, 6.428, 7.301], [2.218, 9.104, 12.077], [7.7, 8.538, 9.158], [3.734, 9.07, 9.977], [5.958, 4.407, 9.52], [0.256, 0.35, 12.037], [3.558, 1.579, 7.671], [3.666, 2.724, 5.212], [7.857, 3.899, 12.696], [4.985, 9.774, 9.228], [4.496, 3.222, 14.815], [4.324, 0.111, 5.597], [2.386, 6.914, 5.818], [5.187, 4.408, 6.27], [7.48, 7.823, 7.704], [8.686, 7.751, 11.964], [4.714, 9.126, 6.142], [2.556, 3.998, 7.126], [9.75, 2.375, 13.623], [9.149, 4.778, 12.045], [7.165, 2.58, 11.871], [3.402, 0.933, 14.43], [6.7, 4.818, 6.647], [1.29, 4.928, 7.537], [8.726, 6.231, 12.531], [8.773, 9.741, 8.959], [6.509, 5.417, 23.352], [1.259, 8.171, 21.591], [1.245, 0.343, 19.288], [1.251, 5.444, 21.4], [2.423, 6.626, 14.213], [9.272, 10.612, 14.212], [9.96, 9.537, 19.718], [4.763, 8.173, 21.579], [4.762, 0.198, 21.394], [6.51, 0.167, 23.347], [9.933, 1.524, 19.502], [3.007, 5.419, 23.345], [10.012, 9.291, 21.888], [8.257, 1.454, 22.984], [1.342, 9.226, 17.97], [8.258, 6.703, 22.981], [10.09, 2.936, 18.065], [5.572, 6.741, 18.87], [8.261, 1.587, 17.508], [4.759, 1.456, 22.978], [4.758, 2.922, 21.589], [4.746, 0.409, 19.214], [10.026, 4.275, 19.753], [10.009, 7.856, 23.416], [4.755, 10.05, 12.107], [8.236, 0.373, 19.232], [6.507, 7.858, 23.403], [6.504, 8.242, 17.942], [4.759, 6.708, 22.973], [10.224, 8.31, 12.053], [6.507, 2.608, 23.412], [6.518, 1.595, 19.369], [1.255, 2.919, 21.588], [10.006, 5.414, 23.352], [8.265, 8.168, 21.591], [9.882, 8.177, 18.126], [10.004, 4.038, 21.881], [10.006, 2.606, 23.409], [8.134, 7.022, 18.144], [0.63, 6.664, 17.493], [8.368, 5.49, 19.345], [3.006, 4.039, 21.881], [6.777, 8.074, 15.999], [3.012, 7.858, 23.402], [2.966, 2.899, 17.96], [10.012, 0.166, 23.36], [1.25, 5.699, 19.242], [4.736, 4.246, 17.807], [3.006, 2.607, 23.408], [3.012, 9.29, 21.877], [8.264, 0.192, 21.403], [4.76, 5.443, 21.396], [4.585, 9.26, 17.868], [1.257, 1.454, 22.98], [3.013, 0.166, 23.345], [2.868, 6.914, 19.143], [9.895, 8.274, 15.819], [1.265, 1.63, 17.771], [6.448, 3.003, 17.869], [6.509, 4.039, 21.883], [8.255, 2.915, 21.588], [1.256, 6.705, 22.98], [8.283, 9.507, 17.711], [6.533, 9.534, 19.665], [8.256, 5.442, 21.399], [5.184, 0.266, 13.866], [4.719, 1.706, 17.576], [9.959, 2.797, 16.02], [1.254, 0.196, 21.399], [5.514, 5.84, 15.203], [6.516, 9.291, 21.878], [6.007, 4.238, 14.218], [0.193, 4.483, 12.494], [6.048, 2.112, 12.936], [3.024, 9.568, 19.745], [4.738, 9.012, 14.543], [6.952, 0.26, 15.074], [4.773, 5.272, 19.354], [11.028, 3.687, 14.523], [1.925, 3.56, 11.339], [2.175, 3.068, 15.724], [3.04, 1.577, 19.512], [10.427, 5.41, 15.107], [2.934, 7.658, 16.528], [8.146, 8.983, 14.948], [10.063, 6.808, 19.677], [1.303, 4.148, 17.962], [6.409, 4.364, 19.715], [3.169, 4.378, 19.719], [2.98, 8.41, 18.205], [1.004, 6.978, 15.565], [2.155, 3.006, 13.289], [4.165, 7.231, 14.962], [7.001, 3.132, 15.731], [7.772, 8.568, 13.028], [8.378, 1.701, 15.478]]}, "run_times": ["melt and quench of 2 cells with the learned potential PET-MAD, 64 runs (168 atoms): 3,478 to 8,667 s each on 4 vCPUs (AMD EPYC).", "r²SCAN relaxation, 128 runs (168 atoms): 98 to 833 s each on 16 vCPUs (AMD EPYC, Intel Xeon).", "HSE06 single point, 4 runs (168 atoms): 520 to 907 s each on 16 vCPUs (AMD EPYC, Intel Xeon)."]}